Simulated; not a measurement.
{"material": "amorphous Nb₅₈La₄₂ oxide", "family": "optical oxide films and glasses", "design": {"base": "Nb", "second": "La", "second_percent": 42, "third": null, "third_percent": 0, "fourth": null, "fourth_percent": 0}, "nominal_atomic_percent": {"La": 13.64, "Nb": 18.83, "O": 67.53}, "method": "One cell of this glass, which learned potentials quenched from the melt and DFT then relaxed. One cell's values scatter about the glass's. Springs kept the hot anions from pairing. So fast a quench leaves more disorder than a real glass has, and the composition may really crystallise or unmix. VASP then calculated the cells in r²SCAN+rVV10 at one k-point, without spin. A cell counts as relaxed if no force is over 0.15 eV/Å. A learned potential proposes how the ions follow a strain or a field, and directions in which it slides are pinned. That can leave one cell's modulus a fifth too high. The moduli are Voigt's averages, an upper bound. Neighbours are counted within 1.32 times the cation's usual distance to its three nearest anions, and their means are over the cations. The mean bond length averages each kind of bond's median. The formation energy is from the elements' crystals and molecules, whose runs had their own cutoff and k-meshes, with no correction. The electrons' responses are plain r²SCAN's. The spectrum is of independent electrons on a finer mesh, with the empty bands raised by HSE06's shift. Tauc's line is fitted where α is 30,000 to 200,000 per cm, and no gap is given where it ends well below the cells' lowest transitions. The index is at 633 nm, from ε∞ in a finite field, with that spectrum's dispersion.", "check_against_measurements": {"summary": "Against measurements on dense films and bulk glasses of oxides and oxynitrides, this method's mean error, and its root-mean-square error in a change, were: density 1% low and 5% (45 cases); Young's modulus 18% low and 21% (29 cases); index 1% high and 3% (34 cases); dielectric constant κ 3% low and 37% (76 cases); Tauc gap 13% low and 23% (31 cases, and 1 with no value). Over amorphous materials of all sorts, they were 1% high and 2% for 50 bond lengths, and 1% high and 13% for 53 coordination numbers. No formation energy or thermal conductivity was compared.", "properties": {"density": {"bar": "met", "least_change_taken_as_resolved": "12%"}, "Young's modulus": {"bar": "missed, with an error in a change of 21% (23% among films), against a bar of 11% and 64% for predicting no change", "least_change_taken_as_resolved": "26%"}, "refractive index": {"bar": "missed, with an error in a change of 4.1% among films, against a bar of 3.5% and 19% for predicting no change", "least_change_taken_as_resolved": "7%"}, "dielectric constant κ": {"bar": "missed, with an error in a change of 37% (45% among films), against a bar of 15% and 90% for predicting no change", "least_change_taken_as_resolved": "57%"}, "Tauc gap": {"bar": "missed, with an error in a change of 23%, against a bar of 9% and 39% for predicting no change", "least_change_taken_as_resolved": "26%"}, "mean bond length": {"bar": "missed, with an error in a change of 2.7% among films, against a bar of 2% and 22% for predicting no change", "least_change_taken_as_resolved": "4%"}, "mean coordination number": {"bar": "missed, with an error in a change of 13% (15% among films), against a bar of 10% and 69% for predicting no change", "least_change_taken_as_resolved": "17%"}}}, "known_limit": "In the comparison with measurements, five of nine films with much La or Zr had a calculated κ of 1.6 to 1.8 times the measured one, though two of LaLuO₃ had a third too little. So a rise in κ that comes from adding either may not be real.", "atoms_in_the_cell": {"La": 14, "Nb": 18, "O": 66}, "density_g_per_cm3": 5.01, "youngs_modulus_gpa": 62.463, "mean_coordination": 6.219, "mean_bond_length_angstrom": 2.232, "formation_energy_ev_per_atom": -3.259, "static_dielectric_constant": 19.907, "refractive_index": 2.04, "tauc_gap_ev": 4.573, "bulk_modulus_gpa": 58.269, "shear_modulus_gpa": 23.636, "electronic_dielectric_constant": 4.001, "hse06_gap_between_levels_at_gamma_ev": 4.225, "failures": [], "structure_from_the_learned_potential": {"cubic_cell_side_angstrom": 11.6, "positions_angstrom": {"La": [[8.316, 3.398, 1.242], [4.166, 3.451, 4.236], [8.539, 5.502, 9.198], [8.477, 1.984, 7.841], [8.001, 11.12, 0.18], [0.07, 4.493, 11.198], [2.707, 10.169, 8.328], [6.956, 8.994, 8.945], [10.851, 10.61, 6.232], [8.643, 7.087, 1.272], [2.72, 9.802, 4.174], [4.271, 9.386, 0.434], [10.883, 2.822, 3.945], [2.69, 3.779, 8.086]], "Nb": [[6.724, 10.994, 6.048], [1.842, 1.259, 5.537], [5.086, 1.047, 1.256], [6.528, 9.264, 2.913], [10.124, 8.6, 10.042], [8.238, 7.8, 5.852], [8.079, 4.172, 5.26], [5.85, 2.924, 10.31], [4.321, 6.974, 9.437], [5.307, 5.901, 1.142], [0.037, 9.328, 2.074], [0.094, 1.722, 8.894], [0.887, 6.986, 8.795], [4.928, 1.29, 7.714], [2.495, 0.846, 10.89], [10.867, 1.179, 0.796], [2.655, 6.777, 6.005], [0.65, 6.298, 3.097]], "O": [[8.109, 9.372, 1.809], [10.634, 3.297, 9.119], [4.582, 8.74, 9.093], [7.142, 7.974, 4.058], [2.194, 8.008, 9.56], [6.1, 6.567, 9.25], [4.86, 3.267, 8.697], [8.586, 6.045, 5.263], [1.024, 0.18, 9.651], [8.378, 11.164, 6.79], [3.371, 5.132, 5.662], [7.049, 5.348, 1.568], [4.22, 1.867, 11.15], [6.793, 10.724, 4.22], [3.473, 0.107, 1.178], [3.738, 2.213, 6.431], [6.362, 1.289, 9.023], [8.554, 7.499, 7.706], [6.664, 1.699, 0.174], [11.439, 8.829, 8.616], [10.235, 1.219, 10.704], [5.05, 10.976, 7.208], [6.256, 9.997, 10.845], [6.325, 3.948, 4.91], [10.93, 3.013, 1.395], [10.503, 0.727, 7.856], [1.476, 5.345, 9.486], [11.498, 5.093, 4.151], [1.216, 1.19, 0.651], [9.168, 1.167, 1.707], [0.962, 6.724, 6.892], [4.099, 6.869, 11.344], [3.031, 10.658, 10.578], [10.866, 7.512, 2.555], [1.637, 10.906, 6.381], [3.408, 8.447, 6.139], [1.145, 5.484, 1.573], [3.456, 0.867, 8.784], [10.961, 10.91, 1.345], [10.82, 6.589, 9.68], [0.265, 9.825, 3.83], [1.636, 2.627, 10.029], [1.995, 7.186, 4.197], [9.463, 5.141, 0.1], [8.052, 4.246, 7.262], [3.429, 6.214, 7.94], [4.308, 5.347, 2.505], [9.189, 2.61, 5.628], [3.079, 0.469, 4.398], [8.858, 3.973, 3.443], [6.045, 7.715, 1.403], [8.491, 7.617, 10.493], [6.763, 9.035, 6.47], [1.712, 2.856, 4.566], [4.615, 9.26, 2.935], [5.223, 2.267, 2.568], [6.058, 11.088, 1.671], [10.737, 8.614, 0.17], [0.058, 0.847, 4.97], [7.609, 3.478, 10.049], [6.429, 1.307, 6.32], [1.794, 9.068, 1.769], [9.626, 8.808, 5.36], [9.069, 10.097, 9.763], [5.319, 4.413, 11.357], [1.167, 2.13, 7.341]]}}, "structure_relaxed_by_dft": {"cubic_cell_side_angstrom": 11.57, "positions_angstrom": {"La": [[8.308, 3.372, 1.207], [4.123, 3.428, 4.197], [8.572, 5.473, 9.162], [8.445, 1.98, 7.816], [8.014, 11.075, 0.214], [0.119, 4.467, 11.189], [2.691, 10.122, 8.302], [6.945, 8.966, 8.944], [10.81, 10.584, 6.208], [8.648, 7.058, 1.234], [2.71, 9.774, 4.157], [4.252, 9.341, 0.425], [10.836, 2.838, 3.939], [2.677, 3.8, 8.004]], "Nb": [[6.693, 10.967, 6.044], [1.821, 1.255, 5.52], [5.098, 1.026, 1.251], [6.503, 9.222, 2.907], [10.118, 8.586, 9.977], [8.213, 7.787, 5.849], [8.026, 4.159, 5.239], [5.83, 2.914, 10.274], [4.32, 6.945, 9.422], [5.297, 5.882, 1.145], [0.043, 9.301, 2.053], [0.086, 1.741, 8.88], [0.908, 6.962, 8.762], [4.896, 1.283, 7.692], [2.492, 0.837, 10.868], [10.853, 1.173, 0.799], [2.657, 6.757, 5.984], [0.656, 6.286, 3.098]], "O": [[8.108, 9.322, 1.825], [10.59, 3.316, 9.091], [4.58, 8.714, 9.103], [7.072, 7.945, 4.087], [2.203, 7.975, 9.567], [6.097, 6.531, 9.238], [4.833, 3.253, 8.659], [8.533, 6.029, 5.268], [0.982, 0.187, 9.661], [8.347, 11.135, 6.804], [3.362, 5.099, 5.655], [7.05, 5.33, 1.531], [4.226, 1.846, 11.116], [6.774, 10.676, 4.224], [3.457, 0.118, 1.168], [3.693, 2.174, 6.398], [6.334, 1.282, 9.006], [8.587, 7.51, 7.702], [6.669, 1.686, 0.165], [11.454, 8.814, 8.549], [10.194, 1.26, 10.681], [5.019, 10.942, 7.202], [6.249, 9.989, 10.836], [6.267, 3.928, 4.921], [10.904, 3.006, 1.424], [10.48, 0.734, 7.833], [1.52, 5.333, 9.476], [11.464, 5.119, 4.196], [1.229, 1.244, 0.659], [9.162, 1.16, 1.735], [0.963, 6.646, 6.857], [4.094, 6.837, 11.333], [2.989, 10.611, 10.557], [10.842, 7.488, 2.519], [1.629, 10.908, 6.364], [3.358, 8.457, 6.153], [1.166, 5.425, 1.601], [3.421, 0.853, 8.771], [10.923, 10.877, 1.318], [10.817, 6.577, 9.645], [0.268, 9.798, 3.815], [1.634, 2.632, 9.982], [2.003, 7.179, 4.181], [9.478, 5.117, 0.076], [8.026, 4.235, 7.239], [3.419, 6.236, 7.9], [4.309, 5.321, 2.519], [9.147, 2.6, 5.605], [3.046, 0.48, 4.353], [8.803, 3.984, 3.424], [6.03, 7.703, 1.403], [8.486, 7.605, 10.458], [6.74, 9.01, 6.48], [1.693, 2.863, 4.546], [4.586, 9.24, 2.915], [5.229, 2.25, 2.558], [6.061, 11.041, 1.692], [10.732, 8.613, 0.131], [0.029, 0.854, 4.948], [7.586, 3.477, 10.012], [6.391, 1.311, 6.314], [1.802, 9.036, 1.739], [9.6, 8.784, 5.327], [9.053, 10.084, 9.729], [5.292, 4.395, 11.327], [1.137, 2.157, 7.306]]}}, "run_times": ["melt and quench on the learned potential PET-MAD-S 1.6 (with VASP's single points, to correct its pressure), 6 runs (98 to 99 atoms): 4,306 to 5,817 s each on 4 vCPUs (AMD EPYC, Intel Xeon).", "r²SCAN+rVV10 relaxation in VASP, 6 runs (98 to 99 atoms): 620 to 1,667 s each on 16 vCPUs (AMD EPYC, Intel Xeon).", "r²SCAN response to a field in VASP, 4 runs (98 to 99 atoms): 2,104 to 5,361 s each on 16 vCPUs (AMD EPYC, Intel Xeon).", "r²SCAN+rVV10 force constants in VASP, 4 runs (98 to 99 atoms): 882 to 1,532 s each on 16 vCPUs (AMD EPYC, Intel Xeon).", "r²SCAN+rVV10 elastic constants in VASP, 6 runs (98 to 99 atoms): 1,199 to 1,968 s each on 16 vCPUs (AMD EPYC, Intel Xeon).", "HSE06 levels in VASP, 4 runs (98 to 99 atoms): 277 to 395 s each on 16 vCPUs (AMD EPYC, Intel Xeon).", "r²SCAN optical spectrum in VASP, 4 runs (98 to 99 atoms): 899 to 1,698 s each on 16 vCPUs (AMD EPYC, Intel Xeon).", "r²SCAN response to a field in VASP (again, by damped steps, as the Born charges had missed their sum rule), 2 runs (98 to 99 atoms): 2,853 to 5,735 s each on 16 vCPUs (AMD EPYC, Intel Xeon)."]}